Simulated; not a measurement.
{"formula": "RbNaLa2Br8", "space_group": "P2/m", "property": "relaxed structure and formation energy", "method": {"name": "r²SCAN+rVV10", "program": "dft"}, "notes": ["The hull is built from a list of measured and predicted phases of these elements, in the same method. Most of those were relaxed by a learned potential and then loosely by DFT, which in a few left the potential's cell as it was.", "A label such as Br1 counts that element's sites, in the structure's order.", "The formation energy is relative to bcc Rb, bcc Na, double hcp La and solid Br₂.", "Our list of phases has no other structure of this formula, so none was compared.", "The gap of a halide in r²SCAN+rVV10 is typically 25 to 35% too narrow, by our tests."], "values": {"formation_energy_eV_per_atom": -2.071, "energy_above_hull_meV_per_atom": 111, "cohesive_energy_eV_per_atom": 3.93, "band_gap_eV": 3.99, "gap_is_direct": false, "least_direct_gap_eV": 4.02, "density_g_per_cm3": 3.81, "volume_Å3_per_atom": 37.29, "magnetic_order": "none", "dimensions_of_bonding": 3, "is_polar": false, "nearest_neighbours_Å": {"La–Br": 2.87, "Na–Br": 2.91, "Rb–Br": 3.29}, "neighbours": {"Rb": "6 Br (4 at 3.29 and 2 at 3.35 Å) [RbBr₆ octahedron, angles 78 to 102°]", "Na": "6 Br (4 at 2.91 and 2 at 3.17 Å) [NaBr₆ octahedron, angles 85 to 95°]", "La": "6 Br (2 at 2.87, 2 at 3.00 and 2 at 3.01 Å) [LaBr₆ octahedron, angles 77 to 100°]", "Br1": "2 La at 3.01 Å (103° apart) and 1 Rb at 3.35 Å", "Br2": "2 La at 3.00 Å and 1 Na at 3.17 Å", "Br3": "1 La at 2.87 Å, 1 Na at 2.91 Å and 1 Rb at 3.29 Å"}, "lowest_mixture_of_other_formulas": [{"formula": "LaBr3", "space_group": "P6_3/m", "share_of_atoms": 0.5, "formation_energy_eV_per_atom": -2.301, "structure_is_from": "the Materials Project"}, {"formula": "Rb2LaBr5", "space_group": "Pnma", "share_of_atoms": 0.333, "formation_energy_eV_per_atom": -2.195, "structure_is_from": "the Materials Project"}, {"formula": "NaBr", "space_group": "Fm-3m", "share_of_atoms": 0.167, "formation_energy_eV_per_atom": -1.8, "structure_is_from": "the Materials Project"}], "energy_above_that_mixture_meV_per_atom": 111}, "structure": {"cell": {"a": 6.959, "b": 9.167, "c": 7.025, "beta": 93.25}, "sites": [["Rb", "1a", 0, 0, 0], ["Na", "1b", 0, 0.5, 0], ["La", "2l", 0.5, 0.2568, 0.5], ["Br", "2m", 0.2653, 0, 0.6169], ["Br", "2n", 0.2605, 0.5, 0.6445], ["Br", "4o", 0.265, 0.2779, 0.1513]], "relaxed_in": "r²SCAN+rVV10", "before_relaxation": {"source": "a calculated one from the Alexandria database", "space_group": "P2/m", "cell": {"a": 7.265, "b": 9.286, "c": 7.395, "beta": 94.55}, "sites": [["Rb", "1a", 0, 0, 0], ["Na", "1b", 0, 0.5, 0], ["La", "2l", 0.5, 0.2555, 0.5], ["Br", "2m", 0.2968, 0, 0.6426], ["Br", "2n", 0.2922, 0.5, 0.6579], ["Br", "4o", 0.2414, 0.2767, 0.1847]]}}, "notes_on_the_results": {"notes": ["DFT reaches this structure both by itself and after a learned potential has taken the relaxation's first steps. No distortion of lower symmetry was looked for, except any that an order of spins or orbitals brings, so the crystal may be unstable against one.", "Through its 6 Br, Na shares corners with 8 La. Through its 6 Br, La shares edges with 2 La, and corners with 4 Na. That count leaves out Rb.", "No moments survive from a start with parallel spins.", "The band gap is indirect, from a point near k = (0.38, 0, 0.16) to the zone-boundary point k = (0, 0.5, 0.5). The least direct gap lies at the zone-boundary point k = (0, 0.5, 0). Here k is in the reciprocal axes of the conventional cell."], "on_the_method": {"known_error": "On compounds with a large volume per atom in our tests, it missed measured formation enthalpies by 0.06 eV per atom and volumes by 1.7% on average. Its competing phases and elements may have used any of our builds. Put on one zero, their energies agreed within 0.13 meV per atom in nine of ten, but about one magnetic run in fifty ended in another state."}}, "run_times": {"relaxation_and_ground_state": ["The learned potential PET-MAD, first guess at the structure, which DFT may not use (12 atoms): 12 s on 4 vCPUs (Intel Xeon).", "r²SCAN+rVV10 single point, 2 runs (12 atoms, 24 k-points, spin-polarised): 37 to 40 s each on 4 vCPUs (Intel Xeon).", "r²SCAN+rVV10 relaxation, 4 runs (12 atoms): from 5 s (16 k-points, 2 steps) to 15 s (96 k-points, 2 steps) on 16 vCPUs (Intel Xeon), summing to 38 s.", "r²SCAN+rVV10 single point with band energies, 2 runs (12 atoms, 24 k-points): 9 s (bands at 44 k-points) and 12 s (bands at 82 k-points) on 16 vCPUs (Intel Xeon).", "r²SCAN+rVV10 single point with band energies (12 atoms, 24 k-points, bands at 15 k-points): 19 s on 4 vCPUs (Intel Xeon).", "Together these used 23 vCPU-minutes."]}}